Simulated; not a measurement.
{"formula": "BaBiNpO2", "space_group": "P1", "property": "magnetic ground state among collinear orders", "method": {"name": "r²SCAN+rVV10", "program": "dft", "known_error": "On compounds of Ce, Yb and the actinides in our tests, it told rightly whether a magnet has a net moment or is an antiferromagnet in 29 of 41, and gave moments to 30 of 43 that have no magnetic order."}, "notes": ["The moments are spins alone, and a site's is that within a sphere whose radius is about 0.4 of its atom's shortest bond.", "A label such as Bi3 counts that element's sites, in the structure's order.", "The values with spin–orbit coupling rest on a further run, with no atom moved and the spins started along c. All the others leave it out. A small change in an actinide's spin doesn't show that the coupling matters little.", "The polarisation is averaged over about 0.1 eV.", "A partly filled 5f shell has several states in r²SCAN, and a calculation can end in one that is up to 0.1 eV per atom above the lowest, with another gap and another ranking of the magnetic orders. In our tests, r²SCAN's volumes for metals with moments on uranium, plutonium or americium ran from 6% too small to 15% too large. An order of the 5f electrons can distort a crystal far more here than it really does: in our tests it strained a cubic one by 3.5%.", "The moments on neptunium are the spins alone, without the orbital moment, which opposes the spin and is usually as large or larger. The real moments on neptunium, and their order, may be quite different, and in many such metals they vanish.", "DFT can miss strong correlation in the 5f bands of neptunium, so the real states at the Fermi level may be quite different.", "Without a U, r²SCAN+rVV10 can turn an insulating oxide or halide with moments into a metal.", "r²SCAN+rVV10 can give a metal moments that are too large, or that the real one lacks, and can choose the wrong order."], "caution": "Some of these results are doubtful; see the notes after them.", "structure": {"cell": {"a": 8.216, "b": 8.337, "c": 8.492, "alpha": 65.45, "beta": 88.58, "gamma": 75.79}, "sites": [["Ba", "1a", 0, 0, 0], ["Ba", "1a", 0.1589, 0.4081, 0.5953], ["Ba", "1a", 0.4993, 0.0085, 0.4951], ["Ba", "1a", 0.6594, 0.4079, 0.0931], ["Bi", "1a", 0.2634, 0.7114, 0.8068], ["Bi", "1a", 0.3973, 0.6982, 0.2931], ["Bi", "1a", 0.7599, 0.7103, 0.3145], ["Bi", "1a", 0.8979, 0.7028, 0.7815], ["Np", "1a", 0.1698, 0.3379, 0.1084], ["Np", "1a", 0.4922, 0.0681, 0.981], ["Np", "1a", 0.6701, 0.3385, 0.613], ["Np", "1a", 0.9912, 0.0729, 0.4803], ["O", "1a", 0.1792, 0.2307, 0.3965], ["O", "1a", 0.215, 0.2084, 0.9339], ["O", "1a", 0.4366, 0.2093, 0.1575], ["O", "1a", 0.4765, 0.1931, 0.6865], ["O", "1a", 0.6888, 0.2268, 0.898], ["O", "1a", 0.7224, 0.2109, 0.4319], ["O", "1a", 0.9428, 0.1973, 0.6595], ["O", "1a", 0.9777, 0.1801, 0.1959]], "relaxed_in": "r²SCAN+rVV10", "starting_structure": "a calculated one from the Alexandria database"}, "values": {"magnetic_order": "ferromagnetic", "kind_of_order_is_decided_in_this_method": false, "net_moment_μB_per_formula_unit": 3.24, "magnetisation_T": 0.3, "site_moments_μB": {"Bi3": -0.03, "Np2": 3.04, "Np4": 2.57, "Np1": 2.61, "Np3": 2.62, "O8": -0.04, "O4": -0.05, "O1": -0.05, "O5": -0.05, "O7": -0.05, "O3": -0.05, "O6": -0.05, "O2": -0.06}, "spin_polarisation_at_fermi_level_percent": 48, "with_spin_orbit": {"sizes_of_spin_moments_μB": {"Np": {"from": 2.44, "to": 2.88}}, "net_spin_moment_μB_per_formula_unit": 3.12}, "without_it_on_the_same_k_points": {"sizes_of_spin_moments_μB": {"Np": {"from": 2.57, "to": 3.03}}, "net_spin_moment_μB_per_formula_unit": 3.23}, "list_of_orders_from_another_structure_or_filling": [{"order": "spins opposed in half of the Np–Np pairs at 3.56 Å, none at 5.93 Å and half at 6.53 Å", "energy_meV_per_magnetic_atom": -30}, {"order": "spins opposed in half of the Np–Np pairs at 3.56 Å, all at 5.93 Å and half at 6.53 Å", "energy_meV_per_magnetic_atom": -27}, {"order": "spins opposed in all of the Np–Np pairs at 3.56 Å, all at 5.93 Å and half at 6.53 Å", "energy_meV_per_magnetic_atom": -20}, {"order": "spins opposed in none of the Np–Np pairs at 3.56 Å, all at 5.93 Å and half at 6.53 Å", "energy_meV_per_magnetic_atom": -14.1}, {"order": "parallel spins", "energy_meV_per_magnetic_atom": 0}]}, "ground_state": {"method": "r²SCAN+rVV10", "program": "dft", "energy_above_hull_meV_per_atom": 150}, "notes_on_the_results": {"notes": ["By their coarse meshes of k-points, the list's energies can be several meV off.", "The crystal's relaxation began in space group Cmcm with 10 atoms in the primitive cell, and didn't keep that symmetry.", "The magnetic order is undecided, since an order that lay near or below parallel spins in rougher runs has no final run on this structure. The values are for the lowest that has one.", "This is the lowest state found from nine collinear starts. The list's distances and energies, per Np, are from rougher runs with fewer k-points, on the structure to which parallel spins first relaxed. With the two compared states relaxed and with the full k-points, the best other state (spins opposed in half of the pairs at 3.56 Å, all at 5.93 Å and half at 6.53 Å) lies 36 meV per Np higher. The list leaves out further states, from +0.1 up.", "Parallel spins gain 243 meV per Np by a distortion that changes the crystal's symmetry, to which an opposed order led. Much of that gain may come from another filling of the f orbitals, and not from the atoms' moves.", "Another order, which lay 30 meV per Np below parallel spins in the rougher runs, has no final run on this state's structure. So their lead may be smaller.", "The list is from before parallel spins gained 243 meV per Np, so its differences hold much of that gain, and aren't couplings of the spins.", "Spin–orbit coupling takes the ground state's density of states at the Fermi level from 0.16 to 0.23 per eV per atom."]}}